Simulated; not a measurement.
{"formula": "La3Pd5", "space_group": "P-62m", "property": "Bader charges", "method": {"name": "r²SCAN, with Bader's analysis of the density", "program": "our DFT code", "known_error": "In our tests on over 100 crystals, our DFT code's and VASP's mean charges of an element differed by 0.01 e in the median, and by about 0.3 e at most, in perchlorates, where our DFT code's match a calculation with all the electrons."}, "notes": ["Sites are numbered by element in the order of the structure's list, and are given only where an element's atoms differ by 0.05 e or more.", "A Bader charge is not an oxidation state: in a salt it's usually smaller, and in an alloy it also counts how the atoms share the space.", "Our own script averages the atoms' charges, and gives any maximum of the density on a bond between two like atoms of a non-metal or metalloid to those atoms.", "Electrons between the atoms, as in an electride, count as an atom's unless the density has a maximum there."], "caution": "The crystal's structure or ground state is in some doubt; see the notes after the results.", "structure": {"cell": {"a": 7.171, "c": 4.041}, "sites": [["La", "3f", 0.3509, 0, 0], ["Pd", "2d", "1/3", "2/3", 0.5], ["Pd", "3g", 0.7708, 0, 0.5]], "relaxed_in": "r²SCAN", "starting_structure": "a calculated one, made by putting other elements into a structure from the Materials Project or the Crystallography Open Database and relaxing it with the learned potential PET-OMat"}, "values": {"mean_charges_e": {"La": 1.5, "Pd": -0.9}, "charges_of_unlike_sites_e": {"Pd1": -0.99, "Pd2": -0.83}, "mean_basin_volumes_Å3": {"La": 21.4, "Pd": 23.2}}, "ground_state": {"method": "r²SCAN", "program": "our DFT code", "energy_above_hull_meV_per_atom": 6, "magnetic_order": "none"}, "notes_on_the_results": {"notes": ["The remaining notes are on the crystal's structure and ground state.", "The crystal lies 6 meV per atom above another structure of this formula, one built by analogy with a form of La₃Ge₅, in space group Fdd2."]}, "run_times": {"this_property": ["Our DFT code, r²SCAN single point with Bader charges (8 atoms, 588 k-points): 30 s on 4 vCPUs (AMD EPYC)."]}}